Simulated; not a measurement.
{"formula": "Sr2MgGa3Sn4", "space_group": "P-4m2", "property": "Bader charges", "method": {"name": "r²SCAN, with Bader's analysis of the density", "program": "our DFT code", "known_error": "In our tests on over 100 crystals, our DFT code's and VASP's mean charges of an element differed by 0.01 e in the median, and by about 0.3 e at most, in perchlorates, where our DFT code's match a calculation with all the electrons."}, "notes": ["Sites are numbered by element in the order of the structure's list, and are given only where an element's atoms differ by 0.05 e or more.", "A Bader charge is not an oxidation state: in a salt it's usually smaller, and in an alloy it also counts how the atoms share the space.", "Our own script averages the atoms' charges, and gives any maximum of the density on a bond between two like atoms of a non-metal or metalloid to those atoms.", "Electrons between the atoms, as in an electride, count as an atom's unless the density has a maximum there.", "The values leave out spin–orbit coupling.", "The remaining notes are on the crystal's structure and ground state.", "r²SCAN puts grey tin, the reference for Sn, about 0.1 eV per atom too far below white tin, the metal (against the real difference in Mehl et al., arXiv:2010.07168). So a metal's formation energy can be about 0.1 eV too high for each Sn atom, as our fit to measured intermetallics also finds, with a wide scatter. That changes its energy above the hull only where elemental Sn is a competing phase."], "values": {"mean_charges_e": {"Sr": 1.42, "Mg": 1.41, "Ga": -0.25, "Sn": -0.88}, "charges_of_unlike_sites_e": {"Sn1": -0.41, "Sn2": -0.43, "Sn3": -1.33}, "mean_basin_volumes_Å3": {"Sr": 22.1, "Mg": 8.6, "Ga": 23.4, "Sn": 36.3}}, "structure": {"cell": {"a": 4.979, "c": 10.82}, "sites": [["Sr", "2g", 0, 0.5, 0.2537], ["Mg", "1a", 0, 0, 0], ["Ga", "1b", 0.5, 0.5, 0], ["Ga", "2g", 0, 0.5, 0.6201], ["Sn", "1c", 0.5, 0.5, 0.5], ["Sn", "1d", 0, 0, 0.5], ["Sn", "2g", 0, 0.5, 0.8672]], "relaxed_in": "r²SCAN", "starting_structure": "a calculated one from the Alexandria database"}, "ground_state": {"method": "r²SCAN", "program": "our DFT code", "energy_above_hull_meV_per_atom": 95, "magnetic_order": "none"}, "run_times": {"this_property": ["Our DFT code, r²SCAN single point with Bader charges (10 atoms, 384 k-points): 36 s on 4 vCPUs (AMD EPYC)."]}}